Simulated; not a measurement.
{"title": "The resistivity that dilute As adds to Cu", "method": "Plane-wave PAW DFT in our DFT code, at 570 eV with a Fermi–Dirac smearing of 0.1 eV. In a small cell of 64 sites, r²SCAN relaxed each defect from one or more shaken starts with no symmetry, and the lowest end was searched for lower electronic and magnetic states in each functional but LAK, which is run without spin, and only where r²SCAN finds no moment. A moment that gains under 0.01 eV is dropped. That form, and up to two within 0.2 eV of it, were then relaxed with their symmetry held in a large cell of 216 sites at the crystal's own lattice, which chose between them. The resistivity is that of a lone defect in the infinite metal, to all orders in the large cell's self-consistent potential (on 4×4×4 k-points), and is averaged over its equivalent sites and orientations. One at.% is one defect for each 100 of the crystal's atoms. PBEsol, RPBE and LAK take the same structure, scaled to their own volume of the crystal. It's the cold, dilute limit, with no phonons, clusters or Kondo effect, and with no spin–orbit coupling unless that is named.", "our tests": "In our r²SCAN tests on about ten symmetric defects in six good metals, a denser mesh or a smearing of 0.04 eV changed the resistivity by at most 2%, and a cell of half the size by at most 4% (or 5% for one very weak scatterer). On 28 impurities' places, about twice as many fresh starts of the same kinds found nothing lower by more than about 0.01 eV, but other kinds of start often did. The functionals' spread is no bound on the error. Where H, B, C, N, O, F, P, S, Cl or Ar stands for a host atom, it was also searched from farther off that site. That found a lower form or pair at about one site in five, as their records say. Other guests had that search only in a few roomy hosts. About 600 of the searched sites also had a wider search in VASP, which led to a still lower form or pair at about 4% of them, so some of the rest probably have one too.", "lab check": "This method passed its lab check on elemental metals. The main method differed from the measured residual resistivities of 67 solutes and vacancies, in 12 elemental metals, by 30% on average, where our limit for passing is 35%. The 6 vacancies were off by a factor of 1.6 on average (5 too high), and the 12 solutes in cobalt by a factor of 1.6 on average (11 too low). The worst was a magnetic solute, too low by a factor of 4.9 in r²SCAN, but within a quarter in three other functionals. The main method differed from 6 less certain values, among them Ru's only two, by a factor of 2.3 on average. We found no measurement for Rh, Ir or a compound.", "host": {"formula": "Cu", "structure": "fcc", "space group": "Fm-3m (225)", "a, b and c in r²SCAN, Å": [3.576, 3.576, 3.576]}, "defects": [{"defect": "As on the Cu site", "the added resistivity in the dilute limit, in µΩ·cm per at.%, as a mean over directions": {"r²SCAN": 6.17, "PBEsol": 5.97, "RPBE": 6.38, "LAK": 6.53}, "the methods' range, as % of their mean": 9, "that resistivity from the small cell, in r²SCAN": {"relaxed": 6.17, "with the host's atoms left on their sites": 6.15}, "the relaxed defect, in r²SCAN": {"nearest atoms' distances from it, Å (and those of their sites in the perfect crystal)": ["12 Cu at 2.57 (2.53)"], "largest move of a host atom, Å": 0.04, "swelling of the crystal at a fixed number of sites, Å³, from the stress": 5.1, "Bader charge, e": -0.38}, "search": {"starts": 1}}], "series": ["The resistivity of As in place of an atom in conductors for wiring", "The resistivity of foreign atoms on the Cu site of Cu"], "structures, in r²SCAN": {"crystal": {"primitive vectors, Å": [[0.0, 1.7879, 1.7879], [1.7879, 0.0, 1.7879], [1.7879, 1.7879, 0.0]], "atoms, Å": ["Cu 0 0 0"], "supercell, in primitive vectors": [[6, 0, 0], [0, 6, 0], [0, 0, 6]]}, "As on the Cu site": {"place in the crystal, Å": [0.0, 0.0, 0.0], "nearest atoms, from there": ["As 0 0 0", "Cu 1.816 1.816 0", "Cu -1.816 -1.816 0", "Cu 1.816 0 1.816", "Cu 0 -1.816 1.816", "Cu -1.816 0 -1.816", "Cu 0 1.816 -1.816", "Cu 0 1.816 1.816", "Cu -1.816 0 1.816", "Cu -1.816 1.816 0", "Cu 0 -1.816 -1.816", "Cu 1.816 0 -1.816", "Cu 1.816 -1.816 0", "Cu 0 0 3.604", "Cu 0 3.604 0", "Cu -3.604 0 0", "Cu 3.604 0 0", "Cu 0 -3.604 0", "Cu 0 0 -3.604"]}}, "run_times": ["r²SCAN relaxation of the perfect crystal in our DFT code (1 atoms): 4 s on 8 vCPUs (AMD EPYC).", "r²SCAN relaxations from several starts, without symmetry, in our DFT code (64 atoms): 565 s on 16 vCPUs (AMD EPYC).", "r²SCAN search for lower electronic states in our DFT code (64 atoms): 447 s on 16 vCPUs (Intel Xeon 6975P-C).", "PBEsol stresses of the perfect crystal, for its volume, in our DFT code (1 atoms): 5 s on 8 vCPUs (AMD EPYC).", "PBEsol search for lower electronic states in our DFT code (64 atoms): 122 s on 16 vCPUs (AMD EPYC).", "RPBE stresses of the perfect crystal, for its volume, in our DFT code (1 atoms): 6 s on 8 vCPUs (AMD EPYC).", "RPBE search for lower electronic states in our DFT code (64 atoms): 167 s on 16 vCPUs (AMD EPYC).", "r²SCAN relaxation in our DFT code (216 atoms): 158 s on 16 vCPUs (Intel Xeon 6975P-C).", "r²SCAN residual resistivity in our DFT code, 3 runs (64 to 216 atoms): 45 to 875 s each on 16 vCPUs (AMD EPYC, AMD EPYC 9755).", "PBEsol residual resistivity in our DFT code (216 atoms): 413 s on 16 vCPUs (Intel Xeon).", "RPBE residual resistivity in our DFT code (216 atoms): 490 s on 16 vCPUs (Intel Xeon).", "LAK stresses of the perfect crystal, for its volume, in our DFT code (1 atoms): 6 s on 8 vCPUs (AMD EPYC).", "LAK residual resistivity in our DFT code (216 atoms): 528 s on 16 vCPUs (Intel Xeon).", "r²SCAN single point on the perfect supercell in our DFT code, 2 runs (64 to 216 atoms): 12 to 35 s each on 16 vCPUs (AMD EPYC).", "PBEsol single point on the perfect supercell in our DFT code (216 atoms): 30 s on 16 vCPUs (AMD EPYC).", "RPBE single point on the perfect supercell in our DFT code (216 atoms): 32 s on 16 vCPUs (AMD EPYC).", "r²SCAN stresses of the perfect crystal, for its volume, in our DFT code (1 atoms): 7 s on 8 vCPUs (AMD EPYC)."]}